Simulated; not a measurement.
{"formula": "RbAu", "space_group": "Pm-3m", "property": "relaxed structure and formation energy", "method": {"name": "r²SCAN", "program": "our DFT code", "known_error": "On alloys and other crystals with few anions or none in our tests, it missed measured formation enthalpies by 0.05 eV per atom and volumes by 1.5% on average. Its competing phases and elements may have used one too. Put on one zero, their energies agreed within 0.13 meV per atom in nine of ten, but about one magnetic run in fifty ended in another state."}, "notes": ["A learned potential took the relaxation's first steps, and DFT finished it. No distortion of lower symmetry was looked for, except any that an order of spins or orbitals brings, so the crystal may be unstable against one.", "The values with spin–orbit coupling rest on a further run, with no atom moved. All the others leave it out. In our tests on six compounds, our DFT code and VASP differed by 0.01 eV per atom on average in the coupling's effect on the formation energy.", "The hull is built from a list of measured and predicted phases of these elements, in the same method. Most of those were relaxed by a learned potential and then loosely by DFT, which in a few left the potential's cell as it was.", "In our tests the cohesive energies of 22 transition metals missed by 0.4 eV per atom on average, and a compound carries its elements' errors in proportion.", "The formation energy is relative to bcc Rb and fcc Au.", "A real form can lie above another if it is made at high pressure or temperature. DFT can also misrank two forms, as r²SCAN puts rutile above anatase, and hcp Co above bcc.", "In an intermetallic compound, boride, carbide or silicide of a transition metal, the gap in r²SCAN can be too wide as well as too narrow."], "caution": "Some of these results are doubtful; see the notes after them.", "structure": {"cell": {"a": 4.098}, "sites": [["Rb", "1a", 0, 0, 0], ["Au", "1b", 0.5, 0.5, 0.5]], "relaxed_in": "r²SCAN", "before_relaxation": {"source": "a measured one from the Crystallography Open Database", "space_group": "Pm-3m", "cell": {"a": 4.098}, "sites": [["Rb", "1a", 0, 0, 0], ["Au", "1b", 0.5, 0.5, 0.5]]}}, "values": {"formation_energy_eV_per_atom": -0.303, "energy_above_hull_meV_per_atom": 24, "cohesive_energy_eV_per_atom": 2.39, "band_gap_eV": 0.53, "gap_is_direct": false, "least_direct_gap_eV": 1.92, "density_g_per_cm3": 6.81, "volume_Å3_per_atom": 34.41, "magnetic_order": "none", "formation_energy_with_spin_orbit_eV_per_atom": -0.241, "band_gap_with_spin_orbit_eV": 0.5, "least_direct_gap_with_spin_orbit_eV": 1.41, "dimensions_of_bonding": 3, "is_polar": false, "nearest_neighbours_Å": {"Rb–Au": 3.55}, "neighbours": {"Rb": "8 Au at 3.55 Å and 6 Rb at 4.10 Å", "Au": "8 Rb at 3.55 Å [cube]"}, "lowest_mixture_of_other_formulas": [{"formula": "Rb5Au4", "space_group": "P2_1/c", "share_of_atoms": 0.643, "formation_energy_eV_per_atom": -0.299, "structure_is_by_analogy": true}, {"formula": "Rb2Au3", "space_group": "Immm", "share_of_atoms": 0.357, "formation_energy_eV_per_atom": -0.341, "structure_is_from": "the Materials Project"}], "energy_above_that_mixture_meV_per_atom": 11}, "measured": ["Measured at 293 K: a = 4.098 Å (Zachwieja, Zeitschrift für anorganische und allgemeine Chemie 619, 1095, 1993; COD 1517938). The relaxed volume is the same.", "Measured: density 6.78 g/cm³ (CsCl type).", "Measured: volume 34.41 Å³/atom (293 K, diffraction).", "Measured: volume 34.64 Å³/atom (diffraction)."], "notes_on_the_results": {"notes": ["With a gap as narrow as this crystal's, r²SCAN can put the wrong valley lowest, as it does in Ge.", "The crystal lies 24 meV per atom above another structure of this formula, one from Alexandria in space group Cmcm. That structure has a formation energy of −0.326 eV per atom and 36.0 Å³ per atom, and is listed with 4 atoms in its primitive cell. On its own mesh of k-points, that structure's gap is 0.3 eV in r²SCAN (a full calculation, which looks between those k-points, may find it up to 1 eV narrower, or closed).", "The relaxed crystal is itself among the listed phases, one from the Materials Project, and the Materials Project or the COD lists a sample in its space group.", "No moments survive from a start with parallel spins.", "The band gap is indirect, from R to X. The least direct gap lies at R."]}, "run_times": {"relaxation_and_ground_state": ["Our DFT code, r²SCAN single point, 4 runs (2 atoms): from 4 s (128 k-points, spin-polarised) to 6 s (12×12×12 k-mesh) on 4 vCPUs (AMD EPYC), summing to 19 s.", "Our DFT code, r²SCAN relaxation (2 atoms, 256 k-points, 4 steps): 6 s on 4 vCPUs (AMD EPYC).", "Our DFT code, r²SCAN single point with band energies, 2 runs (2 atoms, 128 k-points): 5 s (bands at 12 k-points) and 6 s (bands at 50 k-points) on 4 vCPUs (AMD EPYC).", "Our DFT code, r²SCAN+SOC single point with band energies (2 atoms, 5×5×5 k-mesh, bands at 7 k-points): 6 s on 4 vCPUs (AMD EPYC).", "Together these used 2.8 vCPU-minutes."]}}